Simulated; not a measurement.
{"series": "Pairs of Cl on a site of Te with a defect on a site of Te in zinc-blende CdTe, at the charge 0", "what_changes": "the partner", "about": "These values are gathered from the members' own records, and the series may have further members that aren't given here. A pair of members is compared in the methods that have both. The methods disagree on it if two put it in opposite orders, each by more than any stated margin, and it's otherwise too close to tell if one is within that margin. Signs are counted likewise. A percentage is null where the mean size is within the margin. Agreement between methods doesn't show that they're right.", "quantities": [{"quantity": "the relaxation volume, in Å³", "methods_and_checks": ["Plane-wave PAW DFT, from supercells' stresses, with each method on its own lattice. Against measurements, and as a share of their mean size, HSE06 missed the volumes of 12 dopants in Si, Ge, GaAs and diamond by 20% on average, the pressure shifts of 16 levels in Si, Ge, GaAs and InP by 19%, and the traceless dipoles of 6 defects in Si and diamond by 26%, with every clear sign right. Most of those levels' shifts are largely the band's own. No other host was checked, and so no oxide or nitride."], "members": [{"member": "As on a site of Te", "HSE06": -12.7, "DD-r²SCAN": -15.2, "r²SCAN": -15.8}, {"member": "P on a site of Te", "HSE06": -19.9, "DD-r²SCAN": -21.9, "r²SCAN": -22.8}], "agreement": {"margin": 0.7, "all methods": {"on_each_member's_sign": {"agree": 2, "disagree": 0}, "on_each_pair's_order": {"agree": 1, "disagree": 0}}, "DD-r²SCAN against HSE06": {"on_each_member's_sign": {"agree": 2, "disagree": 0}, "on_each_pair's_order": {"agree": 1, "disagree": 0}, "mean_difference": -2.25, "mean_absolute_difference_as_percent_of_the_mean_size": 13.8, "mean_absolute_difference_in_changes_between_members_as_percent_of_their_mean_size": 6.9}, "r²SCAN against HSE06": {"on_each_member's_sign": {"agree": 2, "disagree": 0}, "on_each_pair's_order": {"agree": 1, "disagree": 0}, "mean_difference": -3.0, "mean_absolute_difference_as_percent_of_the_mean_size": 18.4, "mean_absolute_difference_in_changes_between_members_as_percent_of_their_mean_size": 2.8}}}]}